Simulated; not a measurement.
{"material": "AgMg(110) on TiSi(110) (FeB structure)", "family": "metal films on silicides and a germanide", "design": {"metal": "AgMg(110)", "substrate": "TiSi(110)"}, "interface": "AgMg(110) on TiSi(110) (FeB structure)", "metal_structure": "caesium chloride", "model": "A clean film on a clean face, at 0 K. It is strained to a common cell with at least six of its atoms to a layer, and never to a smaller one or a multiple of that, even where the two lattices match, so it usually meets the face at many different sites. The work of adhesion is the work to part them, or twice the metal's surface energy if that is less. The contact angle follows from it by the Young–Dupré equation.", "method": "r²SCAN+rVV10 with PAW at 450 eV, in the DFT code. The learned potential PET-MAD searched for the face's reconstruction and the film's placing, and DFT relaxed the lowest that it found, with the ceramic's lower half held and the film's outer layers rigid. There is no dipole correction. Each material's crystal and surface energy, and an insulator's band edges, were calculated once beforehand, and aren't among this design's timed runs.", "check_against_measurements": {"summary": "No measurement of wetting was found for these crystals, so the values are unchecked. On insulating oxides and halides, the same method's changes were 0.73 J/m² off, against 0.84 for predicting none.", "properties": {}}, "known_limit": "The work to part is the strained film's, while the metal's surface energy is the unstrained one. The contact angle, the cap on the work of adhesion and any interface energy therefore mix the two, and may be biased where the strain changes the film's area by over 5%, as it does in this cell. The size of that bias wasn't calculated.", "warnings": ["The film is perfectly ordered, and none of its elements is let gather at a face. Its contact angle is only formal."], "work_of_adhesion_J_per_m2": 1.72, "work_to_part_J_per_m2": 1.72, "work_to_part_before_sides_relax_J_per_m2": 2.08, "work_to_part_by_PET_MAD_J_per_m2": 1.55, "given_back_as_sides_relax_J_per_m2": {"film": 0.27, "ceramic": 0.09}, "contact_angle_degrees": 55, "metal_surface_energy_J_per_m2": 1.09, "ceramic_surface_energy_mean_of_both_faces_J_per_m2": 2.13, "first_layer_above_highest_ceramic_atom_angstrom": 1.83, "first_layer_to_nearest_ceramic_atom": {"Ag–Ti": {"least_angstrom": 2.7, "mean_angstrom": 3.01, "film_atoms": 9, "film_atoms_near_the_least": 7, "near_means_within_angstrom": 0.35}, "Ag–Si": {"least_angstrom": 2.5, "mean_angstrom": 2.69, "film_atoms": 9, "film_atoms_near_the_least": 8, "near_means_within_angstrom": 0.35}, "Mg–Ti": {"least_angstrom": 2.74, "mean_angstrom": 3.08, "film_atoms": 9, "film_atoms_near_the_least": 5, "near_means_within_angstrom": 0.35}, "Mg–Si": {"least_angstrom": 2.58, "mean_angstrom": 2.8, "film_atoms": 9, "film_atoms_near_the_least": 8, "near_means_within_angstrom": 0.35}}, "in_the_top_angstrom_of_a_cell_of_the_bare_face": "2 Ti and 2 Si", "area_angstrom2": 148.2, "film_principal_strains": [0.0661, 0.0102], "angle_as_laid_between_film_shortest_in_plane_bond_and_face_shortest_repeat_degrees": 16.6, "k_mesh": [3, 2, 1], "crystals": ["TiSi is indexed in Pnma, with a = 6.490 Å, b = 3.627 Å, c = 4.982 Å, as DFT relaxed it. It started from the Materials Project's entry mp-7092, which PET-MAD relaxed first.", "AgMg is indexed in Pm-3m, with a = 3.288 Å, as DFT relaxed it. It started from the Crystallography Open Database's entry 1509456, which PET-MAD relaxed first."], "structure_relaxed_by_PET_MAD": {"cell_angstrom": [[0.0, 9.964, 0.0], [-14.871, 0.0, 0.0], [0.0, 0.0, 28.41]], "elements": ["Ti", "Ti", "Ti", "Ti", "Si", "Si", "Si", "Si", "Si", "Si", "Si", "Si", "Ti", "Ti", "Ti", "Ti", "Ti", "Ti", "Ti", "Ti", "Si", "Si", "Si", "Si", "Si", "Si", "Si", "Si", "Ti", "Ti", "Ti", "Ti", "Ti", "Ti", "Ti", "Ti", "Si", "Si", "Si", "Si", "Si", "Si", "Si", "Si", "Ti", "Ti", "Ti", "Ti", "Ti", "Ti", "Ti", "Ti", "Si", "Si", "Si", "Si", "Si", "Si", "Si", "Si", "Ti", "Ti", "Ti", "Ti", "Ti", "Ti", "Ti", "Ti", "Si", "Si", "Si", "Si", "Si", "Si", "Si", "Si", "Ti", "Ti", "Ti", "Ti", "Ti", "Ti", "Ti", "Ti", "Si", "Si", "Si", "Si", "Si", "Si", "Si", "Si", "Ti", "Ti", "Ti", "Ti", "Mg", "Mg", "Mg", "Mg", "Mg", "Mg", "Mg", "Mg", "Mg", "Ag", "Ag", "Ag", "Ag", "Ag", "Ag", "Ag", "Ag", "Ag", "Mg", "Mg", "Mg", "Mg", "Mg", "Mg", "Mg", "Mg", "Mg", "Ag", "Ag", "Ag", "Ag", "Ag", "Ag", "Ag", "Ag", "Ag", "Mg", "Mg", "Mg", "Mg", "Mg", "Mg", "Mg", "Mg", "Mg", "Ag", "Ag", "Ag", "Ag", "Ag", "Ag", "Ag", "Ag", "Ag", "Mg", "Mg", "Mg", "Mg", "Mg", "Mg", "Mg", "Mg", "Mg", "Ag", "Ag", "Ag", "Ag", "Ag", "Ag", "Ag", "Ag", "Ag"], "positions_angstrom": [[-4.183, 0.537, 5.5], [-11.619, 0.537, 5.5], [-4.183, 5.519, 5.5], [-11.619, 5.519, 5.5], [-3.343, 3.033, 5.557], [-10.778, 3.033, 5.557], [-3.343, 8.015, 5.557], [-10.778, 8.015, 5.557], [-6.635, 0.743, 5.789], [-14.07, 0.743, 5.789], [-6.635, 5.724, 5.789], [-14.07, 5.724, 5.789], [-5.826, 3.125, 6.436], [-13.261, 3.125, 6.436], [-5.826, 8.107, 6.436], [-13.261, 8.107, 6.436], [-1.314, 1.878, 6.877], [-8.749, 1.878, 6.877], [-1.314, 6.86, 6.877], [-8.749, 6.86, 6.877], [-0.588, 4.31, 7.066], [-8.023, 4.31, 7.066], [-0.588, 9.292, 7.066], [-8.023, 9.292, 7.066], [-3.753, 1.825, 7.554], [-11.188, 1.825, 7.554], [-3.753, 6.807, 7.554], [-11.188, 6.807, 7.554], [-3.01, 4.371, 7.901], [-10.446, 4.371, 7.901], [-3.01, 9.353, 7.901], [-10.446, 9.353, 7.901], [-5.887, 0.645, 8.375], [-13.323, 0.645, 8.375], [-5.887, 5.627, 8.375], [-13.323, 5.627, 8.375], [-5.128, 3.234, 8.849], [-12.563, 3.234, 8.849], [-5.128, 8.216, 8.849], [-12.563, 8.216, 8.849], [-0.9, 0.722, 9.093], [-8.335, 0.722, 9.093], [-0.9, 5.704, 9.093], [-8.335, 5.704, 9.093], [-0.153, 3.131, 9.51], [-7.588, 3.131, 9.51], [-0.153, 8.113, 9.51], [-7.588, 8.113, 9.51], [-3.004, 1.864, 10.03], [-10.445, 1.862, 10.023], [-3.006, 6.834, 10.035], [-10.449, 6.849, 10.034], [-2.274, 4.279, 10.423], [-9.726, 4.312, 10.378], [-2.283, 9.288, 10.39], [-9.716, 9.278, 10.394], [-5.442, 1.74, 10.68], [-12.921, 1.736, 10.638], [-5.476, 6.723, 10.654], [-12.903, 6.733, 10.684], [-4.704, 4.336, 11.152], [-12.142, 4.337, 11.174], [-4.703, 9.311, 11.144], [-12.131, 9.324, 11.171], [-0.162, 0.626, 11.581], [-7.582, 0.612, 11.54], [-0.17, 5.594, 11.549], [-7.597, 5.615, 11.562], [-6.845, 3.157, 11.916], [-14.306, 3.158, 11.952], [-6.854, 8.151, 11.945], [-14.279, 8.172, 11.973], [-2.566, 0.714, 12.425], [-9.964, 0.697, 12.42], [-2.592, 5.655, 12.419], [-10.0, 5.71, 12.425], [-1.87, 3.148, 12.726], [-9.284, 3.142, 12.542], [-1.862, 8.105, 12.574], [-9.286, 8.151, 12.625], [-4.831, 1.808, 13.2], [-12.162, 1.844, 12.998], [-4.785, 6.811, 13.069], [-12.256, 6.826, 13.172], [-4.094, 4.258, 13.755], [-11.3, 4.202, 13.746], [-3.901, 9.162, 13.683], [-11.388, 9.272, 13.769], [-7.461, 1.838, 13.867], [-14.605, 1.87, 13.987], [-7.305, 6.922, 14.002], [-14.876, 6.796, 13.858], [-6.655, 4.412, 13.983], [-13.792, 4.411, 14.007], [-6.364, 9.422, 14.002], [-13.913, 9.344, 14.147], [-9.224, 13.131, 15.708], [-7.467, 8.409, 16.438], [-20.161, 13.962, 16.335], [-12.575, 11.77, 15.992], [-9.979, 6.758, 15.234], [-15.79, 10.79, 16.169], [-13.965, 6.458, 16.25], [-18.981, 10.054, 16.138], [-17.076, 15.445, 15.508], [-11.752, 14.657, 16.199], [-9.529, 10.112, 15.621], [-7.772, 15.525, 16.288], [-15.0, 13.556, 16.303], [-12.031, 8.48, 16.109], [-17.774, 12.682, 15.597], [-16.654, 8.237, 15.569], [-6.655, 11.33, 16.228], [-19.892, 7.077, 15.987], [-9.827, 15.192, 18.279], [-8.391, 10.75, 18.31], [-6.445, 6.343, 18.463], [-13.238, 14.118, 18.41], [-11.63, 9.858, 18.391], [-16.647, 12.949, 18.346], [-14.803, 8.599, 18.224], [-19.755, 11.92, 18.421], [-18.083, 7.482, 18.159], [-10.742, 12.532, 18.152], [-9.557, 7.997, 18.04], [-7.446, 13.442, 18.23], [-14.102, 11.424, 18.395], [-12.292, 6.888, 18.411], [-17.33, 10.156, 18.404], [-15.775, 15.734, 18.296], [-20.504, 9.175, 18.346], [-18.811, 14.746, 18.45], [-9.061, 13.005, 20.585], [-7.408, 8.576, 20.585], [-20.627, 14.112, 20.585], [-12.365, 11.898, 20.585], [-10.713, 7.469, 20.585], [-15.67, 10.791, 20.585], [-14.017, 6.362, 20.585], [-18.974, 9.684, 20.585], [-17.322, 15.219, 20.585], [-11.539, 14.665, 20.585], [-9.887, 10.237, 20.585], [-8.234, 15.772, 20.585], [-14.844, 13.558, 20.585], [-13.191, 9.13, 20.585], [-18.148, 12.451, 20.585], [-16.496, 8.023, 20.585], [-6.582, 11.344, 20.585], [-19.8, 6.916, 20.585], [-9.887, 15.219, 22.91], [-8.234, 10.791, 22.91], [-6.582, 6.362, 22.91], [-13.191, 14.112, 22.91], [-11.539, 9.684, 22.91], [-16.496, 13.005, 22.91], [-14.844, 8.576, 22.91], [-19.8, 11.898, 22.91], [-18.148, 7.47, 22.91], [-10.713, 12.451, 22.91], [-9.061, 8.023, 22.91], [-7.408, 13.558, 22.91], [-14.017, 11.344, 22.91], [-12.365, 6.916, 22.91], [-17.322, 10.237, 22.91], [-15.67, 15.772, 22.91], [-20.627, 9.13, 22.91], [-18.974, 14.665, 22.91]]}, "structure_relaxed_by_DFT": {"cell_angstrom": [[0.0, 9.964, 0.0], [-14.871, 0.0, 0.0], [0.0, 0.0, 28.41]], "elements": ["Ti", "Ti", "Ti", "Ti", "Si", "Si", "Si", "Si", "Si", "Si", "Si", "Si", "Ti", "Ti", "Ti", "Ti", "Ti", "Ti", "Ti", "Ti", "Si", "Si", "Si", "Si", "Si", "Si", "Si", "Si", "Ti", "Ti", "Ti", "Ti", "Ti", "Ti", "Ti", "Ti", "Si", "Si", "Si", "Si", "Si", "Si", "Si", "Si", "Ti", "Ti", "Ti", "Ti", "Ti", "Ti", "Ti", "Ti", "Si", "Si", "Si", "Si", "Si", "Si", "Si", "Si", "Ti", "Ti", "Ti", "Ti", "Ti", "Ti", "Ti", "Ti", "Si", "Si", "Si", "Si", "Si", "Si", "Si", "Si", "Ti", "Ti", "Ti", "Ti", "Ti", "Ti", "Ti", "Ti", "Si", "Si", "Si", "Si", "Si", "Si", "Si", "Si", "Ti", "Ti", "Ti", "Ti", "Mg", "Mg", "Mg", "Mg", "Mg", "Mg", "Mg", "Mg", "Mg", "Ag", "Ag", "Ag", "Ag", "Ag", "Ag", "Ag", "Ag", "Ag", "Mg", "Mg", "Mg", "Mg", "Mg", "Mg", "Mg", "Mg", "Mg", "Ag", "Ag", "Ag", "Ag", "Ag", "Ag", "Ag", "Ag", "Ag", "Mg", "Mg", "Mg", "Mg", "Mg", "Mg", "Mg", "Mg", "Mg", "Ag", "Ag", "Ag", "Ag", "Ag", "Ag", "Ag", "Ag", "Ag", "Mg", "Mg", "Mg", "Mg", "Mg", "Mg", "Mg", "Mg", "Mg", "Ag", "Ag", "Ag", "Ag", "Ag", "Ag", "Ag", "Ag", "Ag"], "positions_angstrom": [[-4.183, 0.537, 5.5], [-11.619, 0.537, 5.5], [-4.183, 5.519, 5.5], [-11.619, 5.519, 5.5], [-3.343, 3.033, 5.557], [-10.778, 3.033, 5.557], [-3.343, 8.015, 5.557], [-10.778, 8.015, 5.557], [-6.635, 0.743, 5.789], [-14.07, 0.743, 5.789], [-6.635, 5.724, 5.789], [-14.07, 5.724, 5.789], [-5.826, 3.125, 6.436], [-13.261, 3.125, 6.436], [-5.826, 8.107, 6.436], [-13.261, 8.107, 6.436], [-1.314, 1.878, 6.877], [-8.749, 1.878, 6.877], [-1.314, 6.86, 6.877], [-8.749, 6.86, 6.877], [-0.588, 4.31, 7.066], [-8.023, 4.31, 7.066], [-0.588, 9.292, 7.066], [-8.023, 9.292, 7.066], [-3.753, 1.825, 7.554], [-11.188, 1.825, 7.554], [-3.753, 6.807, 7.554], [-11.188, 6.807, 7.554], [-3.01, 4.371, 7.901], [-10.446, 4.371, 7.901], [-3.01, 9.353, 7.901], [-10.446, 9.353, 7.901], [-5.887, 0.645, 8.375], [-13.323, 0.645, 8.375], [-5.887, 5.627, 8.375], [-13.323, 5.627, 8.375], [-5.128, 3.234, 8.849], [-12.563, 3.234, 8.849], [-5.128, 8.216, 8.849], [-12.563, 8.216, 8.849], [-0.9, 0.722, 9.093], [-8.335, 0.722, 9.093], [-0.9, 5.704, 9.093], [-8.335, 5.704, 9.093], [-0.153, 3.131, 9.51], [-7.588, 3.131, 9.51], [-0.153, 8.113, 9.51], [-7.588, 8.113, 9.51], [-3.01, 1.86, 10.019], [-10.446, 1.858, 10.012], [-3.01, 6.831, 10.022], [-10.455, 6.846, 10.023], [-2.27, 4.275, 10.43], [-9.725, 4.317, 10.379], [-2.278, 9.287, 10.389], [-9.715, 9.278, 10.398], [-5.452, 1.738, 10.678], [-12.928, 1.738, 10.634], [-5.487, 6.721, 10.647], [-12.914, 6.736, 10.689], [-4.713, 4.329, 11.145], [-12.154, 4.328, 11.158], [-4.713, 9.303, 11.134], [-12.142, 9.321, 11.156], [-0.172, 0.617, 11.589], [-7.586, 0.598, 11.542], [-0.181, 5.584, 11.56], [-7.609, 5.601, 11.564], [-6.848, 3.14, 11.906], [-14.315, 3.144, 11.938], [-6.86, 8.138, 11.937], [-14.281, 8.163, 11.968], [-2.588, 0.696, 12.408], [-9.973, 0.686, 12.426], [-2.61, 5.644, 12.424], [-10.01, 5.696, 12.418], [-1.88, 3.125, 12.726], [-9.292, 3.132, 12.521], [-1.866, 8.089, 12.55], [-9.3, 8.135, 12.606], [-4.838, 1.792, 13.199], [-12.172, 1.836, 12.999], [-4.809, 6.796, 13.067], [-12.272, 6.804, 13.191], [-4.104, 4.24, 13.749], [-11.296, 4.172, 13.712], [-3.875, 9.119, 13.67], [-11.39, 9.241, 13.754], [-7.472, 1.839, 13.826], [-14.602, 1.87, 13.964], [-7.329, 6.938, 13.992], [-14.9, 6.794, 13.843], [-6.668, 4.432, 13.949], [-13.782, 4.413, 13.969], [-6.333, 9.422, 13.972], [-13.933, 9.35, 14.131], [-9.237, 13.102, 15.674], [-7.575, 8.503, 16.355], [-20.22, 13.998, 16.314], [-12.566, 11.828, 15.984], [-10.03, 6.915, 15.279], [-15.845, 10.782, 16.087], [-14.0, 6.386, 16.229], [-18.97, 10.057, 16.09], [-17.184, 15.44, 15.615], [-11.701, 14.764, 16.12], [-9.877, 10.198, 15.885], [-7.83, 15.525, 16.21], [-15.052, 13.522, 16.196], [-12.206, 8.492, 16.098], [-17.861, 12.684, 15.589], [-16.549, 8.188, 15.527], [-6.657, 11.343, 16.145], [-19.995, 7.169, 15.945], [-9.829, 15.197, 18.219], [-8.359, 10.789, 18.271], [-6.494, 6.378, 18.378], [-13.244, 14.098, 18.292], [-11.61, 9.864, 18.322], [-16.668, 12.98, 18.271], [-14.78, 8.618, 18.1], [-19.756, 11.933, 18.342], [-18.094, 7.53, 18.065], [-10.723, 12.536, 18.08], [-9.501, 8.022, 18.094], [-7.444, 13.46, 18.172], [-14.144, 11.432, 18.318], [-12.259, 6.854, 18.34], [-17.314, 10.183, 18.346], [-15.794, 15.762, 18.244], [-20.533, 9.175, 18.234], [-18.815, 14.81, 18.353], [-9.071, 13.02, 20.494], [-7.419, 8.592, 20.494], [-20.637, 14.127, 20.494], [-12.376, 11.913, 20.494], [-10.723, 7.485, 20.494], [-15.68, 10.806, 20.494], [-14.028, 6.378, 20.494], [-18.985, 9.699, 20.494], [-17.333, 15.234, 20.494], [-11.55, 14.681, 20.494], [-9.897, 10.253, 20.494], [-8.245, 15.788, 20.494], [-14.854, 13.574, 20.494], [-13.202, 9.146, 20.494], [-18.159, 12.467, 20.494], [-16.506, 8.039, 20.494], [-6.593, 11.36, 20.494], [-19.811, 6.931, 20.494], [-9.897, 15.234, 22.819], [-8.245, 10.806, 22.819], [-6.593, 6.378, 22.819], [-13.202, 14.127, 22.819], [-11.55, 9.699, 22.819], [-16.506, 13.02, 22.819], [-14.854, 8.592, 22.819], [-19.811, 11.913, 22.819], [-18.159, 7.485, 22.819], [-10.723, 12.467, 22.819], [-9.071, 8.039, 22.819], [-7.419, 13.574, 22.819], [-14.028, 11.36, 22.819], [-12.376, 6.931, 22.819], [-17.333, 10.253, 22.819], [-15.68, 15.788, 22.819], [-20.637, 9.146, 22.819], [-18.985, 14.681, 22.819]]}, "run_times": ["search of a film's placings with PET-MAD (168 atoms): 113 s on 16 vCPUs (AMD EPYC).", "r²SCAN+rVV10 relaxation of a slab, 5 runs (72 to 168 atoms): 70 to 722 s each on 16 vCPUs (AMD EPYC)."]}